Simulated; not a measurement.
{"formula": "Sc2Co5SnB2", "space_group": "P4/mbm", "property": "magnetic moments under pressure", "method": {"name": "r²SCAN, from cells of slightly less and more volume with the shape and atoms relaxed, at 0 K", "program": "dft", "known_error": "In our tests of r²SCAN on three strongly magnetic metals, the net moment's fall with pressure was within 12% of the measured one in two of them, but three times too small in YFe₂, and in 29 crystals whose d ln m/d ln V was 1 or more, another meta-GGA found no magnetic order in half, and typically differed by a factor of two in the rest."}, "notes": ["The values leave out spin–orbit coupling.", "The remaining notes are on the crystal's structure and ground state.", "r²SCAN puts the magnetic metals Cr, Fe and Co too low in energy beside many of their compounds, so one that has been made can seem unstable, most of all where that element is among its competing phases.", "r²SCAN can give a metal moments that are too large, or that the real one lacks, and can choose the wrong order."], "caution": "The crystal's structure or ground state is in some doubt; see the notes after the results.", "values": {"log_moment_slope_with_log_volume": 4.12, "hydrostatic_bulk_modulus_GPa": 178}, "structure": {"cell": {"a": 8.86, "c": 3}, "sites": [["Sc", "4g", 0.1768, 0.6768, 0], ["Co", "2c", 0, 0.5, 0.5], ["Co", "8j", 0.0695, 0.2303, 0.5], ["Sn", "2a", 0, 0, 0], ["B", "4g", 0.3821, 0.8821, 0]], "relaxed_in": "r²SCAN", "starting_structure": "a calculated one from the Alexandria database"}, "ground_state": {"method": "r²SCAN", "program": "dft", "energy_above_hull_meV_per_atom": 12, "magnetic_order": "ferrimagnetic", "kind_of_order_is_decided_in_this_method": false}, "notes_on_the_results": {"notes": ["With 2% less and more volume (steps of 0.02 in ln V), and the shape and atoms relaxed, in the same magnetic order, the pressure changes by +3.73 and −3.39 GPa, which is a bulk modulus of 178 GPa. Each 1% of volume changes a by 0.36% and c by 0.29%.", "The integral of the spin density's size, which is 0.39 μB per atom, changes by −8.25% when squeezed and by +8.22% when stretched, so d ln m/d ln V is 4.12. The net moment changes by −0.045 and +0.045 μB per formula unit.", "The remaining notes are on the crystal's structure and ground state.", "The magnetic order is undecided, since the lowest states are too close to rank with confidence."]}, "run_times": {"this_property": ["r²SCAN relaxation in a fixed cell, 5 runs (20 atoms, 352 k-points, spin-polarised): from 37 s (1 step) to 88 s (4 steps) on 16 vCPUs (Intel Xeon), summing to 5.6 min."]}}